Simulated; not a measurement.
{"formula": "La3Cu2Ag", "space_group": "P4/mmm", "property": "optical response and colour of a metal", "method": {"name": "r²SCAN", "program": "dft", "known_error": "In our tests on 21 metals, its reflectance near 633 nm missed the measured one by 4 percentage points in the median, but by 19 to 28 in copper, TiN and AuAl₂, and in an earlier test by 38 in VN."}, "notes": ["The spectrum is that of independent particles, without local fields or spin–orbit coupling. The free electrons' damping isn't calculated, but taken as 0.1 eV. The transitions between bands are smeared by 0.1 eV, and their lifetimes, which would smooth peaks and dips, are left out.", "A reflectance is a flat surface's at normal incidence, and the colour is that of its mirror reflection in daylight. They and ε are means over polarisations. The film is free-standing and has that mean ε, and the sunlight is AM1.5G. The sphere is far smaller than the wavelength, and a value for a range is a mean over photon energy. The dip is the lowest clear local minimum from 390 to 750 nm, and its place is only rough.", "r²SCAN puts the filled d bands of Cu too high, so any transitions from them begin too low, in a true metal by some tenths of an eV. r²SCAN misplaces the f levels of La, so the transitions from or to them are unreliable.", "The lowest plasmon is taken as the first energy at which ε₁ rises through zero with an ε₂ under 2, or under 5 if that zero is sharp. The strongest peak of energy loss can lie far higher. Over 8 eV ε₁ often grazes zero, so the plasmon can be many eV wide, and another zero could have counted. Its energy hasn't been tested against measurement."], "structure": {"cell": {"a": 3.692, "c": 11.177}, "sites": [["La", "1a", 0, 0, 0], ["La", "2g", 0, 0, 0.3199], ["Cu", "2h", 0.5, 0.5, 0.1623], ["Ag", "1d", 0.5, 0.5, 0.5]], "relaxed_in": "r²SCAN", "starting_structure": "a calculated one from the Alexandria database"}, "values": {"unscreened_plasma_energy_of_free_electrons_eV": 4.73, "least_unscreened_plasma_energy_over_polarisations_eV": 4.08, "polarisation_of_plasmon_and_onset": "across c", "lowest_plasmon_eV": 10.84, "interband_onset_eV": null, "reflectance_percent": {"450 nm": 50, "550 nm": 48, "633 nm": 52, "650 nm": 53}, "permittivity_at_633_nm": {"ε1": -3.0, "ε2": 13}, "dip_in_reflectance": {"wavelength_nm": 560, "reflectance_percent": 47}, "interband_ε2": {"0.5 eV": 44, "0.75 eV": 27, "1 eV": 20, "1.25 eV": 17, "1.5 eV": 16, "2 eV": 12, "3 eV": 8.1, "5 eV": 6.7}, "plasmonic_quality_−ε1/ε2_at_633_nm": 0.23, "colour_CIELAB": {"L*": 76, "a*": -1, "b*": -1, "C*": 2}, "sunlight_absorbed_by_an_opaque_piece_percent": 41, "daylight_through_a_10_nm_film_percent": 32, "width_of_hyperbolic_range_eV": 0.0, "absorption_of_a_small_sphere_in_water_um2_per_um3": {"400 to 700 nm": 24, "700 to 1350 nm": 7.5}, "mean_interband_ε2_from_800_to_2500_nm": 23}, "ground_state": {"method": "r²SCAN", "program": "dft", "energy_above_hull_meV_per_atom": 39, "magnetic_order": "none"}, "notes_on_the_results": {"notes": ["The free electrons' plasma energy is 4.73 eV (5.0 across c and 4.1 along c). The plasmon is given for light polarised across c, where the crystal conducts best. That polarisation's ε₁ first rises through zero at 3.71 eV, but with an ε₂ of 7.0 that is too damped to count as a plasmon. The lowest zero that is sharp, or has little loss, is the plasmon at 10.84 eV.", "Up to 8 eV, the mean ε₂ of the transitions between bands has local peaks of 9.0 at 4.4 eV and 8.0 at 5.6 eV. For light polarised across c, the ε₂ of the transitions between bands is already over 1 at 0.3 eV, the lowest energy that is looked at, so no onset is given. A clear window, in which it stays under 1 just above the plasmon, is looked for only where the plasmon lies under 5 eV.", "The absorption of a small sphere of it in water has no strong, clear peak between 0.5 and 5 eV, but rises to 75 μm² per μm³ by 5 eV. The sphere's plasmon needs ε₁ near −3.5 and a small ε₂.", "From 2.16 eV to 2.32 eV, ε₁ is negative for one polarisation and positive for another, and that is the widest of several such stretches. But to count as hyperbolic it has to be larger in size than ε₂ in both, and no such range is 0.05 eV wide. Within that stretch it comes nearest at 2.28 eV, where ε is −0.59 + 14i across c and 0.47 + 14i along c."]}, "run_times": {"this_property": ["r²SCAN single point with independent-particle optics (6 atoms, 392 k-points, 126 bands, k·p interpolation between the k-points): 1.7 min on 4 vCPUs (AMD EPYC)."]}}